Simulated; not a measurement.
{"material": "amorphous Mg₀.₇Er₀.₃O₁.₁₅ on GaN", "family": "amorphous insulators on GaN and silicon carbide", "design": {"channel": "GaN", "host": "Mg", "guest": "Er", "share": 0.3, "nitrogen": 0}, "what": "one cell of amorphous Mg₀.₇Er₀.₃O₁.₁₅", "formula": "Er16Mg38O62", "method": "Quenched from the melt with the learned potential PET-MAD, which also gave the vibrations, and relaxed with its cell in r²SCAN (our DFT code). The gap with vibrations is from one snapshot, so its difference from the gap at rest is noisy. A gap is at Γ. It passes over one filled level for every 20 anions, and up to as many empty ones that are spread over fewer than ten atoms. The optical permittivity is from r²SCAN in VASP.", "check_against_measurements": {"summary": "Barriers for holes were compared with 18 photoemission values from three groups, mostly of simple oxides on GaN. A change of insulator within one group's values was 0.63 eV off, against 1.03 eV for predicting no change, but among the metal oxides alone it was hardly better than predicting no change. Barriers for electrons failed the same check (1.6 eV off, no better than no change), and oxynitrides, the interface's own dipole and the other properties are unchecked.", "properties": {"barrier for holes": {"bar": "missed, with an error in a change of 0.63 eV, where 0.5 was allowed and predicting no change gives 1.03", "least_change_taken_as_resolved": "0.65 eV"}}, "failed": {"barrier for electrons": "an error in a change of 1.63 eV, against a bar of 0.50 and 1.60 for predicting no change"}}, "known_limit": "Against 12 measured cases on GaN and SiC, ten of this method's conduction edges were within about 0.8 eV, as often high as low. MgO's was about 3 eV too low, and that of an oxide of Al and Ti 1.5 eV too high. So a change in the barrier for electrons between insulators was no better than predicting none. Where our DFT code holds a lanthanide's 4f shell in the core, it uses pslibrary's PAW files with an added f projector. That projector was set by agreement with VASP, so a repeat in VASP isn't wholly independent.", "caveats": ["The learned potential treated Er as Y. DFT has Er with its 4f shell in the core, so the edges leave out any 4f levels.", "By our own rule, a cell is partly crystallised if its cations' strongest Bragg peak is over half a perfect crystal's. Glassy ones have 0.15 to 0.4 of it, and some lie between.", "The hybrid's gaps of these glasses can miss those of real films by about 2 eV either way. Silica's is 9.9 eV against a measured 8.9 (Afanas'ev and Stesmans, 2000), and MgO's barriers on GaN are 2.3 eV for holes and 0.1 for electrons, against a measured 1.2 and 2.8 (Supardan and colleagues, 2019)."], "quench_ps": 14.4, "partly_crystallised": false, "density_g_cm3": 5.302, "optical_permittivity_zz": 3.299, "gap_ev": {"r2scan": 3.714, "hse06": 4.666, "dielectric_dependent_pbe0": 5.885, "dielectric_dependent_pbe0_with_vibrations": 5.702}, "cations": {"Er": {"anions_around": 6.188, "median_bond_angstrom": 2.259}, "Mg": {"anions_around": 4.605, "median_bond_angstrom": 2.027}}, "largest_force_left_ev_angstrom": 0.01, "structure_from_learned_potential": {"lattice_angstrom": [[11.406, 0.0, 0.0], [0.0, 11.406, 0.0], [0.0, 0.0, 11.406]], "sites_fractional": [["O", 0.4941, 0.7529, 0.254], ["Mg", 0.1193, 0.2264, 0.7686], ["O", 0.911, 0.0274, 0.2967], ["Er", 0.6206, 0.8456, 0.1554], ["Er", 0.5613, 0.6424, 0.8303], ["O", 0.9528, 0.4918, 0.9397], ["Mg", 0.5274, 0.629, 0.5549], ["Er", 0.9474, 0.592, 0.1117], ["Er", 0.9571, 0.8227, 0.5576], ["O", 0.3923, 0.1676, 0.3274], ["O", 0.7665, 0.4179, 0.4786], ["Mg", 0.3244, 0.4563, 0.5019], ["O", 0.291, 0.3907, 0.1157], ["O", 0.5107, 0.5254, 0.1651], ["Mg", 0.6312, 0.8276, 0.4389], ["O", 0.1725, 0.5327, 0.5412], ["O", 0.2608, 0.6537, 0.2754], ["Mg", 0.9531, 0.3229, 0.9873], ["O", 0.5275, 0.0112, 0.1134], ["O", 0.1532, 0.1234, 0.3675], ["O", 0.0661, 0.0623, 0.7831], ["Mg", 0.7228, 0.1832, 0.805], ["O", 0.3118, 0.8035, 0.056], ["Er", 0.2394, 0.9919, 0.7365], ["O", 0.2501, 0.3615, 0.377], ["O", 0.783, 0.4462, 0.1378], ["Er", 0.5659, 0.1329, 0.2694], ["Er", 0.9052, 0.8817, 0.1656], ["O", 0.0079, 0.2846, 0.648], ["Mg", 0.4643, 0.965, 0.5344], ["Mg", 0.6849, 0.327, 0.0429], ["Er", 0.9447, 0.96, 0.892], ["Mg", 0.9432, 0.0955, 0.6546], ["O", 0.9133, 0.6634, 0.4526], ["O", 0.6462, 0.5524, 0.664], ["Mg", 0.8794, 0.3038, 0.5336], ["O", 0.0343, 0.2686, 0.1351], ["O", 0.2575, 0.9075, 0.2933], ["O", 0.5885, 0.7172, 0.0165], ["Mg", 0.6619, 0.1271, 0.5673], ["Mg", 0.786, 0.9961, 0.4098], ["O", 0.9477, 0.2835, 0.3733], ["Mg", 0.9896, 0.1193, 0.4141], ["O", 0.4699, 0.5105, 0.4326], ["Mg", 0.2677, 0.0748, 0.2479], ["O", 0.8128, 0.0453, 0.7655], ["Mg", 0.67, 0.5682, 0.0773], ["Mg", 0.1904, 0.2523, 0.0557], ["Mg", 0.209, 0.5292, 0.1676], ["O", 0.7557, 0.9292, 0.0288], ["O", 0.147, 0.7798, 0.5037], ["O", 0.748, 0.1854, 0.1592], ["Mg", 0.7495, 0.8929, 0.7045], ["Mg", 0.126, 0.4737, 0.9296], ["O", 0.3781, 0.0115, 0.8681], ["O", 0.194, 0.7981, 0.7894], ["O", 0.397, 0.332, 0.8785], ["O", 0.0267, 0.748, 0.229], ["O", 0.4081, 0.5974, 0.6851], ["Mg", 0.7993, 0.7016, 0.3318], ["Mg", 0.1922, 0.7883, 0.1819], ["O", 0.8013, 0.2873, 0.9128], ["Mg", 0.4323, 0.6762, 0.0964], ["O", 0.7422, 0.8641, 0.3019], ["O", 0.5876, 0.1347, 0.8992], ["O", 0.6544, 0.2735, 0.6716], ["Mg", 0.3421, 0.4822, 0.8019], ["Mg", 0.7455, 0.7798, 0.9443], ["O", 0.9326, 0.7763, 0.9814], ["Er", 0.0935, 0.6262, 0.3834], ["Mg", 0.2478, 0.7058, 0.9307], ["Mg", 0.4388, 0.1827, 0.9962], ["O", 0.8277, 0.1357, 0.5198], ["O", 0.6156, 0.4657, 0.938], ["O", 0.5382, 0.0504, 0.6631], ["Mg", 0.0621, 0.4564, 0.6542], ["O", 0.3, 0.9989, 0.5489], ["O", 0.2947, 0.1172, 0.0823], ["Er", 0.2827, 0.1964, 0.4898], ["Mg", 0.0907, 0.3311, 0.292], ["Mg", 0.5925, 0.3832, 0.5226], ["Mg", 0.7874, 0.5723, 0.5481], ["O", 0.113, 0.3074, 0.9128], ["O", 0.7702, 0.8767, 0.5383], ["O", 0.9092, 0.8212, 0.7396], ["Mg", 0.9284, 0.14, 0.1691], ["O", 0.0553, 0.4974, 0.2449], ["O", 0.0269, 0.9972, 0.5354], ["O", 0.6662, 0.6556, 0.4304], ["O", 0.6035, 0.0209, 0.4277], ["O", 0.1709, 0.5379, 0.7779], ["O", 0.4667, 0.7937, 0.5019], ["O", 0.6276, 0.833, 0.8065], ["Er", 0.9605, 0.6583, 0.8303], ["Er", 0.7648, 0.453, 0.8007], ["Er", 0.4198, 0.3659, 0.2693], ["Mg", 0.5387, 0.9805, 0.8206], ["O", 0.5223, 0.2818, 0.1107], ["O", 0.985, 0.0205, 0.0616], ["O", 0.3872, 0.5894, 0.9354], ["O", 0.1406, 0.6115, 0.0311], ["O", 0.2658, 0.1846, 0.6926], ["O", 0.7677, 0.6315, 0.8674], ["O", 0.7798, 0.6868, 0.1606], ["Er", 0.7807, 0.3455, 0.2982], ["Er", 0.4567, 0.2255, 0.7319], ["O", 0.4211, 0.3252, 0.5725], ["Mg", 0.5478, 0.6023, 0.3146], ["Er", 0.2417, 0.6835, 0.6462], ["Mg", 0.1725, 0.9488, 0.4421], ["Mg", 0.3606, 0.9638, 0.0337], ["Mg", 0.6761, 0.078, 0.0359], ["Mg", 0.4505, 0.4317, 0.0167], ["Mg", 0.36, 0.7802, 0.3544], ["O", 0.9102, 0.535, 0.6811], ["O", 0.6003, 0.2991, 0.3586]]}, "structure_after_r2scan": {"lattice_angstrom": [[11.185, -0.048, -0.278], [-0.048, 11.465, 0.211], [-0.278, 0.211, 11.226]], "sites_fractional": [["O", 0.4922, 0.7525, 0.2489], ["Mg", 0.1305, 0.2237, 0.7757], ["O", 0.9205, 0.0168, 0.3079], ["Er", 0.6156, 0.844, 0.1443], ["Er", 0.558, 0.6413, 0.8266], ["O", 0.9646, 0.4976, 0.9575], ["Mg", 0.5245, 0.6304, 0.5493], ["Er", 0.946, 0.5951, 0.1188], ["Er", 0.959, 0.8287, 0.5621], ["O", 0.3889, 0.1697, 0.3177], ["O", 0.769, 0.4257, 0.47], ["Mg", 0.3233, 0.4576, 0.5003], ["O", 0.2872, 0.3995, 0.1103], ["O", 0.5103, 0.5217, 0.1661], ["Mg", 0.6285, 0.8286, 0.43], ["O", 0.1699, 0.5253, 0.553], ["O", 0.2587, 0.6524, 0.2983], ["Mg", 0.9592, 0.3276, 0.983], ["O", 0.5278, 0.0124, 0.1026], ["O", 0.1488, 0.129, 0.3598], ["O", 0.075, 0.0614, 0.7975], ["Mg", 0.7285, 0.1812, 0.7986], ["O", 0.3136, 0.8042, 0.0511], ["Er", 0.2313, 0.9917, 0.7192], ["O", 0.254, 0.3674, 0.3658], ["O", 0.7813, 0.444, 0.1408], ["Er", 0.5595, 0.1293, 0.258], ["Er", 0.9024, 0.8807, 0.1707], ["O", 0.0052, 0.282, 0.6576], ["Mg", 0.4707, 0.9645, 0.533], ["Mg", 0.6868, 0.3258, 0.0405], ["Er", 0.954, 0.9527, 0.8972], ["Mg", 0.9464, 0.0987, 0.6642], ["O", 0.9145, 0.6693, 0.4648], ["O", 0.6406, 0.546, 0.6594], ["Mg", 0.8761, 0.3047, 0.5376], ["O", 0.0407, 0.266, 0.1336], ["O", 0.2489, 0.9066, 0.2834], ["O", 0.5839, 0.7148, 0.0092], ["Mg", 0.649, 0.1531, 0.5379], ["Mg", 0.7815, 0.9982, 0.4068], ["O", 0.9445, 0.2797, 0.3753], ["Mg", 0.9903, 0.1193, 0.4256], ["O", 0.4741, 0.5041, 0.4283], ["Mg", 0.258, 0.0737, 0.239], ["O", 0.8199, 0.042, 0.7759], ["Mg", 0.6677, 0.5653, 0.0769], ["Mg", 0.1954, 0.2561, 0.0539], ["Mg", 0.2122, 0.5223, 0.1981], ["O", 0.7545, 0.9242, 0.0254], ["O", 0.1445, 0.7813, 0.5054], ["O", 0.7484, 0.1801, 0.1644], ["Mg", 0.7497, 0.8992, 0.7004], ["Mg", 0.1439, 0.4825, 0.957], ["O", 0.3782, 0.0181, 0.8537], ["O", 0.2041, 0.8055, 0.7814], ["O", 0.394, 0.3276, 0.8736], ["O", 0.0203, 0.7441, 0.2375], ["O", 0.4052, 0.593, 0.6787], ["Mg", 0.799, 0.703, 0.3337], ["Mg", 0.1873, 0.7727, 0.173], ["O", 0.8015, 0.289, 0.9126], ["Mg", 0.4301, 0.672, 0.0882], ["O", 0.7399, 0.8658, 0.2937], ["O", 0.5905, 0.1394, 0.8942], ["O", 0.6652, 0.286, 0.6687], ["Mg", 0.3357, 0.4802, 0.7996], ["Mg", 0.7459, 0.7759, 0.9434], ["O", 0.9358, 0.7712, 0.9861], ["Er", 0.0872, 0.6279, 0.3936], ["Mg", 0.2438, 0.7066, 0.9265], ["Mg", 0.4419, 0.18, 0.992], ["O", 0.8252, 0.1347, 0.5212], ["O", 0.6098, 0.4648, 0.9347], ["O", 0.5477, 0.0626, 0.6551], ["Mg", 0.0583, 0.4536, 0.6739], ["O", 0.3056, 0.0033, 0.5383], ["O", 0.2937, 0.117, 0.0726], ["Er", 0.2875, 0.1948, 0.4818], ["Mg", 0.0869, 0.3274, 0.2939], ["Mg", 0.5953, 0.3934, 0.5291], ["Mg", 0.7877, 0.5741, 0.5496], ["O", 0.1193, 0.3217, 0.9066], ["O", 0.773, 0.8765, 0.5348], ["O", 0.9128, 0.8201, 0.7422], ["Mg", 0.9359, 0.1366, 0.1764], ["O", 0.0494, 0.4969, 0.2583], ["O", 0.0433, 0.0014, 0.5548], ["O", 0.6651, 0.6596, 0.4314], ["O", 0.5987, 0.0163, 0.4169], ["O", 0.1636, 0.5567, 0.7931], ["O", 0.4675, 0.7953, 0.5005], ["O", 0.6238, 0.8313, 0.7961], ["Er", 0.9516, 0.6515, 0.8345], ["Er", 0.7513, 0.4485, 0.7963], ["Er", 0.4257, 0.3621, 0.2736], ["Mg", 0.5416, 0.982, 0.8154], ["O", 0.5217, 0.2816, 0.1142], ["O", 0.9841, 0.0179, 0.0682], ["O", 0.3838, 0.5874, 0.9302], ["O", 0.1514, 0.6229, 0.0561], ["O", 0.264, 0.1842, 0.6806], ["O", 0.7629, 0.6274, 0.868], ["O", 0.7757, 0.6863, 0.1603], ["Er", 0.7765, 0.3396, 0.3003], ["Er", 0.454, 0.2214, 0.7309], ["O", 0.4238, 0.3207, 0.5672], ["Mg", 0.5484, 0.6027, 0.3119], ["Er", 0.2381, 0.6828, 0.6497], ["Mg", 0.1711, 0.9473, 0.4342], ["Mg", 0.3535, 0.9652, 0.0216], ["Mg", 0.6855, 0.0765, 0.0334], ["Mg", 0.4481, 0.429, 0.0163], ["Mg", 0.3604, 0.785, 0.3501], ["O", 0.9025, 0.5267, 0.6923], ["O", 0.6062, 0.2752, 0.3774]]}, "run_times": ["r²SCAN and HSE06 on the channel's crystal in our DFT code (4 atoms): 11 s on 16 vCPUs (Intel Xeon).", "melt, quench and vibrations of the glass with PET-MAD, 6 runs (116 atoms): 2,116 to 2,532 s each on 4 vCPUs (AMD EPYC).", "r²SCAN relaxation of the glass in our DFT code, 6 runs (116 atoms): 96 to 705 s each on 16 vCPUs (AMD EPYC).", "levels of the glass in our DFT code, once with HSE06 and twice with dielectric-dependent PBE0, 6 runs (116 atoms): 273 to 494 s each on 16 vCPUs (AMD EPYC).", "melt and quench of the insulator on the channel with PET-MAD, 10 runs (306 atoms): 1,320 to 2,183 s each on 16 vCPUs (AMD EPYC).", "r²SCAN relaxation of the stack in our DFT code, 10 runs (396 atoms): 526 to 1,366 s each on 16 vCPUs (AMD EPYC, Intel Xeon)."]}